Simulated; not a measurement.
{"formula": "Mn2NbSi", "space_group": "Fm-3m", "property": "plasma frequency and Fermi velocity", "method": {"name": "r²SCAN", "program": "The DFT code and BoltzTraP2 26.3.1", "known_error": "In our tests on 28 metals, its plasma frequencies missed the measured ones by 13% in the median and were mostly too high, most of all in the magnets Fe and FeSn, at 1.7 and 2.6 times the measured."}, "notes": ["BoltzTraP2 interpolated the bands from 120 irreducible k-points. The sums over the Fermi surface are at 300 K, without spin–orbit coupling. The plasma frequency is Drude's, unscreened. All electrons are taken to have one mean free path λ, which isn't calculated. Correlations that make electrons heavier are left out.", "These are the figures of the magnetic order that is given, and can change much with that order.", "The remaining notes are on the crystal's structure and ground state.", "r²SCAN can give a metal moments that are too large, or that the real one lacks, and can choose the wrong order.", "r²SCAN's large moments on Mn made several metals' volumes over 5% too large in our tests."], "caution": "The crystal's structure or ground state is in some doubt; see the notes after the results.", "structure": {"cell": {"a": 6.078}, "sites": [["Mn", "8c", 0.25, 0.25, 0.25], ["Nb", "4a", 0, 0, 0], ["Si", "4b", 0.5, 0.5, 0.5]], "relaxed_in": "r²SCAN", "starting_structure": "a calculated one from the Open Quantum Materials Database"}, "values": {"plasma_frequency_eV": 3.42, "rms_fermi_velocity_1e5_m_per_s": 4.37, "resistivity_times_mean_free_path_1e-16_ohm_m2": 18.7, "spin_polarisation_of_current_percent": 23}, "ground_state": {"method": "r²SCAN", "program": "dft", "energy_above_hull_meV_per_atom": 232, "magnetic_order": "ferrimagnetic", "kind_of_order_is_decided_in_this_method": false}, "notes_on_the_results": {"notes": ["The mean plasma frequency is 2.68 eV for the majority spin and 2.13 eV for the minority spin, which add in squares. In these sums the two spins have 0.17 and 0.16 states per eV and atom, with root-mean-square velocities of 4.77 and 3.90 × 10⁵ m/s. With one relaxation time, the current's spin polarisation is 23%, in favour of the majority spin.", "The remaining notes are on the crystal's structure and ground state.", "The search of magnetic orders also led to another form, with space group Fm-3m and 12.41 Å³ per atom, which is 10 meV per atom lower, and which the energy above the hull doesn't count."]}, "run_times": {"this_property": ["r²SCAN single point with band energies, 3 runs (4 atoms, 16×16×16 k-mesh, spin-polarised): from 12 s (bands at 56 k-points) to 24 s (bands at 320 k-points) on 4 vCPUs, summing to 51 s.", "BoltzTraP2, band interpolation and Boltzmann transport, 2 runs (4 atoms, 7 bands): 8 s (56 irreducible k-points) and 10 s (120 irreducible k-points) on 4 vCPUs (AMD EPYC).", "Together these used 4.6 vCPU-minutes."]}}